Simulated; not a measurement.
{"formula": "BaNiS2", "space_group": "P4/nmm", "property": "band gap", "method": {"name": "HSE06, without phonons or spin–orbit coupling", "program": "dft", "known_error": "In our tests on 44 magnetic insulators of 3d metals, HSE06 missed the measured gap, mostly an edge of absorption, by 0.7 eV on average, and was usually too wide."}, "notes": ["Whether the gap is direct is judged in the zone of the magnetic cell, which is twice as large as the crystal's primitive cell and folds its bands.", "HSE06 can open a false gap in a magnetic chalcogenide, pnictide or intermetallic compound of V, Cr, Fe, Co or Ni that is really a metal, or make a real gap far too wide: in one of our tests three times the measured one.", "The remaining notes are on the crystal's structure and ground state.", "Without a U, r²SCAN can turn an insulating sulfide or selenide with moments into a metal, as r²SCAN did GaV₄S₈ in our tests, though most such metals had no gap in HSE06 either.", "r²SCAN can give a metal moments that are too large, or that the real one lacks, and can choose the wrong order."], "caution": "The crystal's structure or ground state is in some doubt; see the notes after the results.", "structure": {"origin_choice": 2, "cell": {"a": 4.489, "c": 8.888}, "sites": [["Ba", "2c", 0.25, 0.25, 0.3044], ["Ni", "2c", 0.25, 0.25, 0.9168], ["S", "2a", 0.75, 0.25, 0], ["S", "2c", 0.25, 0.25, 0.6578]], "relaxed_in": "r²SCAN", "starting_structure": "a measured one from the Crystallography Open Database"}, "values": {"band_gap_eV": 0.8, "gap_type": "direct", "least_direct_gap_eV": 0.8}, "ground_state": {"method": "r²SCAN", "program": "dft", "energy_above_hull_meV_per_atom": 22, "band_gap_eV": 0.0, "magnetic_order": "antiferromagnetic"}, "notes_on_the_results": {"notes": ["The structure was relaxed as a metal's, since r²SCAN leaves it no gap.", "The remaining notes are on the crystal's structure and ground state.", "In its magnetic order, a distortion strains the crystal by up to 0.3%, which is averaged out in the structure that is given."]}, "run_times": {"this_property": ["HSE06 single point with band energies, 3 runs (16 atoms, 54 k-points, spin-polarised): from 9.4 min (bands at 1 k-point) to 17 min (bands at 9 k-points) on 16 vCPUs, summing to 43 min.", "HSE06 single point with band energies (16 atoms, 54 k-points, bands at 8 k-points, spin-polarised): 6.4 min on 32 vCPUs (Intel Xeon).", "PBEsol+U single point, 2 runs (16 atoms, 8 k-points, spin-polarised): 8 to 12 s each on 4 vCPUs (AMD EPYC).", "PBEsol+U search for the lowest filling of the orbitals (16 atoms, 8 k-points, spin-polarised, light settings): 34 s on 4 vCPUs (AMD EPYC).", "Together these used 15 vCPU-hours."]}}